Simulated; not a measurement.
{"formula": "EuCu5Al7", "space_group": "Imm2", "property": "Bader charges", "method": {"name": "r²SCAN, with Bader's analysis of the density", "program": "our DFT code", "known_error": "In our tests on over 100 crystals, our DFT code's and VASP's mean charges of an element differed by 0.01 e in the median, and by about 0.3 e at most, in perchlorates, where our DFT code's match a calculation with all the electrons."}, "notes": ["Sites are numbered by element in the order of the structure's list, and are given only where an element's atoms differ by 0.05 e or more.", "A Bader charge is not an oxidation state: in a salt it's usually smaller, and in an alloy it also counts how the atoms share the space.", "Our own script averages the atoms' charges, and gives any maximum of the density on a bond between two like atoms of a non-metal or metalloid to those atoms.", "Electrons between the atoms, as in an electride, count as an atom's unless the density has a maximum there.", "The remaining notes are on the crystal's structure and ground state.", "r²SCAN puts Eu's filled 4f levels too high, which narrows the gap of a compound of divalent Eu or closes it, and its volume can be 5% too small. It also binds trivalent Eu too weakly, by about 0.6 eV for each Eu atom beyond its usual error, in our test against measurement.", "r²SCAN can choose the wrong magnetic order in a metal."], "structure": {"cell": {"a": 5.067, "b": 8.756, "c": 8.7}, "sites": [["Eu", "2a", 0, 0, 0], ["Cu", "2b", 0, 0.5, 0.2712], ["Cu", "8e", 0.2486, 0.252, 0.7494], ["Al", "2a", 0, 0, 0.3509], ["Al", "2a", 0, 0, 0.655], ["Al", "2b", 0, 0.5, 0.7286], ["Al", "4d", 0, 0.2868, 0.4942], ["Al", "4d", 0, 0.349, 0.009]], "relaxed_in": "r²SCAN", "starting_structure": "a guess, made by putting other elements into another crystal's structure, and relaxing or resizing it with learned potentials"}, "values": {"mean_charges_e": {"Eu": 1.13, "Cu": -1.16, "Al": 0.67}, "charges_of_unlike_sites_e": {"Cu1": -0.74, "Cu2": -1.27, "Al1": 0.32, "Al2": 0.79, "Al3": 0.72, "Al4": 0.79, "Al5": 0.65}, "mean_basin_volumes_Å3": {"Eu": 18.1, "Cu": 17.3, "Al": 12.6}}, "ground_state": {"method": "r²SCAN", "program": "our DFT code", "energy_above_hull_meV_per_atom": 0, "magnetic_order": "antiferromagnetic"}, "run_times": {"this_property": ["Our DFT code, r²SCAN single point with Bader charges (26 atoms, 288 k-points, spin-polarised): 5.0 min on 16 vCPUs (Intel Xeon)."]}}